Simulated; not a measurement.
{"formula": "NiPt2Cu", "space_group": "P4/mmm", "property": "Bader charges", "method": {"name": "r²SCAN, with Bader's analysis of the density", "program": "our DFT code", "known_error": "In our tests on over 100 crystals, our DFT code's and VASP's mean charges of an element differed by 0.01 e in the median, and by about 0.3 e at most, in perchlorates, where our DFT code's match a calculation with all the electrons."}, "notes": ["A Bader charge is not an oxidation state: in a salt it's usually smaller, and in an alloy it also counts how the atoms share the space.", "Our own script averages the atoms' charges, and gives any maximum of the density on a bond between two like atoms of a non-metal or metalloid to those atoms.", "Electrons between the atoms, as in an electride, count as an atom's unless the density has a maximum there.", "The values leave out spin–orbit coupling.", "The remaining notes are on the crystal's structure and ground state.", "r²SCAN can give a metal moments that are too large, or that the real one lacks, and can choose the wrong order."], "structure": {"cell": {"a": 3.862, "c": 3.566}, "sites": [["Ni", "1a", 0, 0, 0], ["Pt", "2e", 0, 0.5, 0.5], ["Cu", "1c", 0.5, 0.5, 0]], "relaxed_in": "r²SCAN", "starting_structure": "a calculated one from the Alexandria database"}, "values": {"mean_charges_e": {"Ni": 0.43, "Pt": -0.42, "Cu": 0.41}, "mean_basin_volumes_Å3": {"Ni": 10.1, "Pt": 16.6, "Cu": 9.9}}, "ground_state": {"method": "r²SCAN", "program": "our DFT code", "energy_above_hull_meV_per_atom": 24, "magnetic_order": "ferromagnetic"}, "run_times": {"this_property": ["Our DFT code, r²SCAN single point with Bader charges (4 atoms, 3,888 k-points, spin-polarised): 1.7 min on 4 vCPUs (AMD EPYC)."]}}